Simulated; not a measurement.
{"series": "A molecule breaks one of a surface atom's bonds (the etchant: F₂; the proton's relay: none; the surface: Si(100)-(2×1), with one F on each dimer atom; the site: 1; the atom's end groups: F; the atom's bonds to the solid: 3; the dopant: As; the kind of bond: one to the solid)", "what_changes": "the bond", "about": "These values are gathered from the members' own records, and the series may have further members that aren't given here. A pair of members is compared in the methods that have both. The methods disagree on it if two put it in opposite orders, each by more than any stated margin, and it's otherwise too close to tell if one is within that margin. Signs are counted likewise. A percentage is null where the mean size is within the margin. Agreement between methods doesn't show that they're right.", "quantities": [{"quantity": "the reaction energy, in eV", "methods_and_checks": ["Plane-wave PAW DFT on slabs in VASP 6.6.1, with no zero-point terms. A learned potential proposed the structures, r²SCAN+rVV10 converged them, and any other method is a single point on those. Where 17 saddles from the same search were set against experiments, mostly for small molecules on silicon and metals, r²SCAN+rVV10's energy from the gas was off by 0.38 eV on average (70% of their mean size), and too low in 16. Against seven measured activation energies of eliminations from silanes, halodisilanes and germanes in the gas, r²SCAN+rVV10 with zero-point terms was off by 0.18 eV on average (8%), and missed our mark on the changes between like reactions (0.28 eV off, or about 100% of their mean size). On those molecules ωB97M-V (7%) and CCSD(T) (5%) met our marks. The highest step of one atom's removal didn't predict the measured activation energies of eight whole etches of Si and SiO₂, and missed our mark. Three of those, all by halogens or their atoms, had a stage for which no path to a stable product was found, and the other five were off by 0.8 eV on average (about 80%). These checks, and any counts of repeated searches, are from calculations in our DFT code, another code. The quickest 26 of 28 steps that were searched afresh in both codes had the same sort of outcome, though in one a search found only a part of the path. Their r²SCAN+rVV10 barriers and other energies differed by a mean 0.018 eV (under 2%), and by at most 0.05 eV but for two reaction energies (0.13 and 0.28 eV), whose searches probably found different products. The other 2 weren't compared. RPBE has no dispersion term, so can put a state that dispersion binds, as it does a large adsorbed molecule, far too high. The methods' agreement is therefore also counted without it."], "members": [{"member": "to *Si (a back bond)", "note": "Its own record lists a doubt. A search for the etchant's first reaction there has a record of its own.", "r²SCAN+rVV10": -7.13, "HSE06-D3(BJ)": -6.8, "rev-vdW-DF2": -6.69, "RPBE": -6.04}, {"member": "to *SiF (a dimer bond)", "note": "Its own record lists a doubt.", "r²SCAN+rVV10": -8.42, "HSE06-D3(BJ)": -8.09, "rev-vdW-DF2": -7.86, "RPBE": -7.14}], "agreement": {"margin": 0.03, "all methods but RPBE": {"on_each_member's_sign": {"agree": 2, "disagree": 0}, "on_each_pair's_order": {"agree": 1, "disagree": 0}}, "all methods": {"on_each_member's_sign": {"agree": 2, "disagree": 0}, "on_each_pair's_order": {"agree": 1, "disagree": 0}}, "HSE06-D3(BJ) against r²SCAN+rVV10": {"on_each_member's_sign": {"agree": 2, "disagree": 0}, "on_each_pair's_order": {"agree": 1, "disagree": 0}, "mean_difference": 0.33, "mean_absolute_difference_as_percent_of_the_mean_size": 4.2, "mean_absolute_difference_in_changes_between_members_as_percent_of_their_mean_size": 0.0}, "rev-vdW-DF2 against r²SCAN+rVV10": {"on_each_member's_sign": {"agree": 2, "disagree": 0}, "on_each_pair's_order": {"agree": 1, "disagree": 0}, "mean_difference": 0.5, "mean_absolute_difference_as_percent_of_the_mean_size": 6.4, "mean_absolute_difference_in_changes_between_members_as_percent_of_their_mean_size": 9.3}, "RPBE against r²SCAN+rVV10": {"on_each_member's_sign": {"agree": 2, "disagree": 0}, "on_each_pair's_order": {"agree": 1, "disagree": 0}, "mean_difference": 1.19, "mean_absolute_difference_as_percent_of_the_mean_size": 15.2, "mean_absolute_difference_in_changes_between_members_as_percent_of_their_mean_size": 14.7}}}]}